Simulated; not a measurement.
{"formula": "K3Bi", "space_group": "P6_3/mmc", "property": "dielectric response", "method": {"name": "r²SCAN perturbation theory for the field, and r²SCAN+rVV10 finite displacements for the vibrations, at 0 K", "program": "dft", "known_error": "In our tests against measurements, in r²SCAN, electronic permittivities of main-group and closed-shell compounds were typically 4% too high (65 crystals), and static ones under 20 were 4% off (85, mostly measured at room temperature)."}, "notes": ["In our tests on crystals that have gaps under 1.5 eV and no Pb or Bi, the electronic permittivity was up to 40% off.", "The indices and the reflectance, at normal incidence, hold well below the gap and above the vibrations, and the polarisability is by Clausius and Mossotti's relation. A single permittivity is a mean over directions, and the single index and the reflectance follow from the mean electronic permittivity. The principal indices are listed lowest first, and the birefringence is their spread.", "Tensors have x along a and y in the plane of a and b, and a Born tensor is that of the atom at its site's listed position, with a row for each direction of the field. An element's sites are numbered in the structure's order.", "The listed frequencies are harmonic, at Γ and transverse, with each degenerate set given once. Stability away from Γ wasn't calculated.", "The remaining notes are on the crystal's structure and ground state.", "The ground state's two gaps alone don't show whether spin–orbit coupling has inverted the bands.", "Without spin–orbit coupling, the gap in r²SCAN+rVV10 of a compound of Pb, Bi or Po can be far wider than the real one, as it is in PbTe and Bi₂Te₃.", "With spin–orbit coupling a gap in r²SCAN+rVV10 is usually too narrow, unless the bands are inverted, so it needn't be nearer the real one than the gap without."], "caution": "Some of these results are doubtful; see the notes after them.", "structure": {"cell": {"a": 6.127, "c": 10.858}, "sites": [["K", "2b", 0, 0, 0.25], ["K", "4f", "1/3", "2/3", 0.5827], ["Bi", "2c", "1/3", "2/3", 0.25]], "relaxed_in": "r²SCAN+rVV10", "starting_structure": "a measured one from the Crystallography Open Database"}, "values": {"static_permittivity": 11.8, "electronic_permittivity": 7.21, "ionic_permittivity": 4.63, "refractive_index": 2.69, "principal_refractive_indices": [2.628, 2.628, 2.797], "birefringence": 0.169, "reflectance_below_the_gap": 0.209, "electronic_polarisability_Å3_per_formula_unit": 28.4, "static_permittivity_tensor": [[10.9, 0, 0], [0, 10.9, 0], [0, 0, 13.8]], "electronic_permittivity_tensor": [[6.91, 0, 0], [0, 6.91, 0], [0, 0, 7.82]], "born_charges_e": [{"site": "K1", "mean": 0.84, "tensor": [[0.9, 0, 0], [0, 0.9, 0], [0, 0, 0.73]]}, {"site": "K2", "mean": 0.86, "tensor": [[0.8, 0, 0], [0, 0.8, 0], [0, 0, 0.96]]}, {"site": "Bi", "mean": -2.55, "tensor": [[-2.5, 0, 0], [0, -2.5, 0], [0, 0, -2.65]]}], "infrared_active_frequencies_cm-1": [47, 71, 96, 129], "permittivity_that_each_adds": [1.36, 2.44, 0.62, 0.2], "other_optical_frequencies_cm-1": [29, 48, 59, 67, 87, 91, 95, 125, 129, 130], "highest_polar_longitudinal_frequency_cm-1": 133}, "ground_state": {"method": "r²SCAN+rVV10", "program": "dft", "energy_above_hull_meV_per_atom": 0, "magnetic_order": "none"}, "notes_on_the_results": {"notes": ["The least direct gap is only 0.45 eV in r²SCAN+rVV10, whose gaps are usually too narrow, and spin–orbit coupling is left out, so the electronic permittivity and the figures that follow from it may be far off.", "Of the 4.63 that the ions add to the mean permittivity, 2.44 comes from the vibration at 71 cm⁻¹ (kinetic energy 71% K and 29% Bi), 1.36 from that at 47 cm⁻¹ (84% K and 16% Bi) and 0.62 from that at 96 cm⁻¹ (80% K and 20% Bi). The polar vibrations' mean frequency, weighted by what each adds and taken over inverse squares, is 62 cm⁻¹.", "The lowest optical vibration's kinetic energy is 85% Bi and 15% K, and the highest one's 100% K.", "Spin–orbit coupling more than halves the gap in r²SCAN+rVV10, so these values, which leave it out, may be far off.", "The structure's symmetry forbids piezoelectricity."]}, "run_times": {"this_property": ["r²SCAN+rVV10 finite-difference Γ-point phonons with their ground state (8 atoms, 144 k-points): 47 s on 16 vCPUs (AMD EPYC).", "r²SCAN DFPT permittivity and Born charges with their ground state (8 atoms, 144 k-points, further k-points of its own for the field's response): 30 s on 16 vCPUs (AMD EPYC).", "Together these used 21 vCPU-minutes."]}}